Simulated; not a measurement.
{"series": "The ions of TiCl(OMe)ₙ, in the gas", "what_changes": "the number of OMe ligands, n", "about": "These values are gathered from the members' own records, and the series may have further members that aren't given here. A pair of members is compared in the methods that have both. The methods disagree on it if two put it in opposite orders, each by more than any stated margin, and it's otherwise too close to tell if one is within that margin. Signs are counted likewise. A percentage is null where the mean size is within the margin. Agreement between methods doesn't show that they're right.", "quantities": [{"quantity": "the vertical ionisation energy, in eV", "methods_and_checks": ["Single points in PySCF, in a triple-zeta basis with diffuse functions (quadruple zeta for CCSD(T)), on ωB97X-D3(BJ) structures, with a shared spin–orbit shift and, unless the value is vertical, zero-point energy. A member may never have been made. The check that follows covers only the members that are marked as within it. On 24 measured vertical ionisation energies of transition metals' compounds (d⁰ and d¹⁰ halides and oxides, metallocenes and two carbonyls), ωB97M-V is off by a mean of 0.22 eV (2.3%), which passes the limit of 5% that was set beforehand, as do its trends."], "members": [{"member": "TiCl", "note": "It's within the check.", "ωB97M-V": 6.96, "PBE0-D3(BJ)": 7.12, "r²SCAN-D4": 7.24, "B2GP-PLYP-D3(BJ)": 7.0, "CCSD(T)": 7.05}, {"member": "TiCl(OMe)", "ωB97M-V": 7.4, "PBE0-D3(BJ)": 7.4, "r²SCAN-D4": 7.34, "B2GP-PLYP-D3(BJ)": 7.36, "CCSD(T)": 7.41}, {"member": "TiCl(OMe)2", "note": "CCSD(T) is unsure, since its triples move it by 0.69 eV for this value.", "ωB97M-V": 7.82, "PBE0-D3(BJ)": 7.63, "r²SCAN-D4": 7.31, "B2GP-PLYP-D3(BJ)": 7.38, "CCSD(T)": 7.53}, {"member": "TiCl(OMe)3", "ωB97M-V": 10.34, "PBE0-D3(BJ)": 9.85, "r²SCAN-D4": 9.46, "B2GP-PLYP-D3(BJ)": 10.38}], "agreement": {"margin": 0.05, "all methods": {"on_each_member's_sign": {"agree": 4, "disagree": 0}, "on_each_pair's_order": {"agree": 5, "disagree": 0, "too_close_to_tell": 1}}, "PBE0-D3(BJ) against ωB97M-V": {"on_each_member's_sign": {"agree": 4, "disagree": 0}, "on_each_pair's_order": {"agree": 6, "disagree": 0}, "mean_difference": -0.13, "mean_absolute_difference_as_percent_of_the_mean_size": 2.6, "mean_absolute_difference_in_changes_between_members_as_percent_of_their_mean_size": 20.3}, "r²SCAN-D4 against ωB97M-V": {"on_each_member's_sign": {"agree": 4, "disagree": 0}, "on_each_pair's_order": {"agree": 5, "disagree": 0, "too_close_to_tell": 1}, "mean_difference": -0.292, "mean_absolute_difference_as_percent_of_the_mean_size": 5.3, "mean_absolute_difference_in_changes_between_members_as_percent_of_their_mean_size": 37.2}, "B2GP-PLYP-D3(BJ) against ωB97M-V": {"on_each_member's_sign": {"agree": 4, "disagree": 0}, "on_each_pair's_order": {"agree": 5, "disagree": 0, "too_close_to_tell": 1}, "mean_difference": -0.1, "mean_absolute_difference_as_percent_of_the_mean_size": 1.7, "mean_absolute_difference_in_changes_between_members_as_percent_of_their_mean_size": 14.4}, "CCSD(T) against ωB97M-V": {"on_each_member's_sign": {"agree": 3, "disagree": 0}, "on_each_pair's_order": {"agree": 3, "disagree": 0}, "mean_difference": -0.0633, "mean_absolute_difference_as_percent_of_the_mean_size": 1.8, "mean_absolute_difference_in_changes_between_members_as_percent_of_their_mean_size": 44.2}}}, {"quantity": "the adiabatic ionisation energy, in eV", "methods_and_checks": ["Single points in PySCF, in a triple-zeta basis with diffuse functions (quadruple zeta for CCSD(T)), on ωB97X-D3(BJ) structures, with a shared spin–orbit shift and, unless the value is vertical, zero-point energy. A member may never have been made. Each ion has the lowest form that any start reached. Other isomers weren't searched for, and may lie lower. The check that follows covers only the members that are marked as within it. On 23 measured adiabatic ionisation energies of transition metals' compounds (small oxides, carbonyls, Cp compounds and three monofluorides), ωB97M-V is off by a mean of 0.22 eV (2.9%), which passes the limit of 5% that was set beforehand, as do its trends."], "members": [{"member": "TiCl", "ωB97M-V": 6.91, "PBE0-D3(BJ)": 7.06, "r²SCAN-D4": 7.18, "B2GP-PLYP-D3(BJ)": 6.96, "CCSD(T)": 7.0}, {"member": "TiCl(OMe)", "ωB97M-V": 7.15, "PBE0-D3(BJ)": 7.13, "r²SCAN-D4": 7.06, "B2GP-PLYP-D3(BJ)": 7.12, "CCSD(T)": 7.17}, {"member": "TiCl(OMe)2", "ωB97M-V": 7.52, "PBE0-D3(BJ)": 7.36, "r²SCAN-D4": 7.09, "B2GP-PLYP-D3(BJ)": 7.16, "CCSD(T)": 7.27}, {"member": "TiCl(OMe)3", "ωB97M-V": 9.38, "PBE0-D3(BJ)": 9.22, "r²SCAN-D4": 9.11, "B2GP-PLYP-D3(BJ)": 9.37}], "agreement": {"margin": 0.05, "all methods": {"on_each_member's_sign": {"agree": 4, "disagree": 0}, "on_each_pair's_order": {"agree": 3, "disagree": 2, "too_close_to_tell": 1}}, "PBE0-D3(BJ) against ωB97M-V": {"on_each_member's_sign": {"agree": 4, "disagree": 0}, "on_each_pair's_order": {"agree": 6, "disagree": 0}, "mean_difference": -0.0475, "mean_absolute_difference_as_percent_of_the_mean_size": 1.6, "mean_absolute_difference_in_changes_between_members_as_percent_of_their_mean_size": 13.8}, "r²SCAN-D4 against ωB97M-V": {"on_each_member's_sign": {"agree": 4, "disagree": 0}, "on_each_pair's_order": {"agree": 3, "disagree": 2, "too_close_to_tell": 1}, "mean_difference": -0.13, "mean_absolute_difference_as_percent_of_the_mean_size": 3.4, "mean_absolute_difference_in_changes_between_members_as_percent_of_their_mean_size": 29.3}, "B2GP-PLYP-D3(BJ) against ωB97M-V": {"on_each_member's_sign": {"agree": 4, "disagree": 0}, "on_each_pair's_order": {"agree": 5, "disagree": 0, "too_close_to_tell": 1}, "mean_difference": -0.0875, "mean_absolute_difference_as_percent_of_the_mean_size": 1.5, "mean_absolute_difference_in_changes_between_members_as_percent_of_their_mean_size": 16.1}, "CCSD(T) against ωB97M-V": {"on_each_member's_sign": {"agree": 3, "disagree": 0}, "on_each_pair's_order": {"agree": 3, "disagree": 0}, "mean_difference": -0.0467, "mean_absolute_difference_as_percent_of_the_mean_size": 1.7, "mean_absolute_difference_in_changes_between_members_as_percent_of_their_mean_size": 55.7}}}, {"quantity": "the adiabatic electron affinity, in eV", "methods_and_checks": ["Single points in PySCF, in a triple-zeta basis with diffuse functions (quadruple zeta for CCSD(T)), on ωB97X-D3(BJ) structures, with a shared spin–orbit shift and, unless the value is vertical, zero-point energy. A member may never have been made. Each ion has the lowest form that any start reached. Other isomers weren't searched for, and may lie lower. The check that follows covers only the members that are marked as within it. On 36 measured adiabatic electron affinities of transition metals' compounds (mostly oxides and carbonyls, with only two halides), ωB97M-V is off by a mean of 0.20 eV (9.8%), which passes the limit of 12% that was set beforehand, as do its trends."], "members": [{"member": "TiCl", "ωB97M-V": 1.16, "PBE0-D3(BJ)": 0.98, "r²SCAN-D4": 0.88, "B2GP-PLYP-D3(BJ)": 1.13, "CCSD(T)": 1.29}, {"member": "TiCl(OMe)", "note": "In the reference determinant of B2GP-PLYP-D3(BJ), TiCl(OMe)⁻ is a mixture of spins (⟨S²⟩ is 0.99, against 0.75 for a pure doublet), which makes B2GP-PLYP-D3(BJ) less sure.", "ωB97M-V": 0.95, "PBE0-D3(BJ)": 0.7, "r²SCAN-D4": 0.69, "B2GP-PLYP-D3(BJ)": 0.75, "CCSD(T)": 0.92}, {"member": "TiCl(OMe)2", "note": "The methods disagree on the spin of TiCl(OMe)2⁻: in CCSD(T) the singlet, at the neutral's structure, is 0.08 eV below the relaxed triplet that is given, in electronic energy. The singlet of TiCl(OMe)2⁻ lies too close to its triplet to be sure of its spin.", "ωB97M-V": 0.62, "PBE0-D3(BJ)": 0.58, "r²SCAN-D4": 0.45, "B2GP-PLYP-D3(BJ)": 0.46}, {"member": "TiCl(OMe)3", "ωB97M-V": 1.11, "PBE0-D3(BJ)": 0.9, "r²SCAN-D4": 0.56, "B2GP-PLYP-D3(BJ)": 0.73}]}, {"quantity": "the peak of the total cross section for ionisation by electrons, in Å²", "methods_and_checks": ["The binary-encounter-Bethe (BEB) model, on PySCF's Hartree–Fock orbitals with its threshold moved to DFT's ionisation energy, or on G₀W₀'s levels from ωB97X-D3(BJ). Both have core potentials beyond Ne. On 1 measured peak cross section of a transition metal's compound, BEB on Hartree–Fock's levels is off by 0.30 Å² (2.0%), but that is too few to judge."], "members": [{"member": "TiCl", "BEB on Hartree–Fock's levels": 7.6, "BEB on G₀W₀'s levels": 8.77}, {"member": "TiCl(OMe)", "BEB on Hartree–Fock's levels": 11.1, "BEB on G₀W₀'s levels": 12.5}, {"member": "TiCl(OMe)2", "BEB on Hartree–Fock's levels": 14.8, "BEB on G₀W₀'s levels": 16.9}, {"member": "TiCl(OMe)3", "BEB on Hartree–Fock's levels": 18.7, "BEB on G₀W₀'s levels": 21.5}], "agreement": {"BEB on G₀W₀'s levels against BEB on Hartree–Fock's levels": {"on_each_member's_sign": {"agree": 4, "disagree": 0}, "on_each_pair's_order": {"agree": 6, "disagree": 0}, "mean_difference": 1.87, "mean_absolute_difference_as_percent_of_the_mean_size": 14.3, "mean_absolute_difference_in_changes_between_members_as_percent_of_their_mean_size": 15.1}}}, {"quantity": "the mean static electronic polarisability, in Å³", "methods_and_checks": ["ωB97M-V without its VV10 term, in PySCF, with all electrons in x2c-TZVPPall and diffuse functions. The polarisability is the electronic part alone, from the dipole in small static fields. The check that follows covers only the members that are marked as within it. On 16 measured polarisabilities (of hydrides, halides, three metallocenes and OsO4), ωB97M-V is off by a mean of 0.31 Å³ (3.6%), which passes the limit of 6% that was set beforehand, as do its trends."], "members": [{"member": "TiCl", "ωB97M-V": 15.5}, {"member": "TiCl(OMe)", "ωB97M-V": 11.2}, {"member": "TiCl(OMe)2", "ωB97M-V": 13.0}, {"member": "TiCl(OMe)3", "ωB97M-V": 15.8}]}]}